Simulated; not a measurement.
{"property": "capture of carriers at a defect's level", "host": "β-Si₃N₄", "formula": "Si3N4", "space_group": "P6_3/m", "defect": "O on a site of N next to a vacancy of N", "symbol": "O_N–v_N", "level": "(+2/+1)", "lies_on": "site 1 of N's 2 kinds (3 Si at a mean 1.73 Å in the crystal) and site 2 of N's 2 kinds (3 Si at a mean 1.74 Å in the crystal)", "method": "Every value is calculated by DFT, and not measured, in our plane-wave PAW DFT code. Each is under its method's name: the screened hybrid HSE06; DD-r²SCAN, which is r²SCAN with a share of 1/ε∞ = 0.248 of unscreened exact exchange; the middle-range hybrid HISS; or plain r²SCAN, whose gap is too narrow. The cell has 168 sites, on r²SCAN's lattice, with one mean-value k-point and smooth cutoffs centred on 510 eV (HSE06 and HISS) and 540 eV (DD-r²SCAN and r²SCAN). Each charge's start came from a search of many sites, shapes and spins in r²SCAN and HSE06, on an earlier build. HSE06 relaxed those starts. To find two states that a downhill path joins, one charge's structure is then given the other charge and relaxed. Each method relaxed both states at those spins, and followed each along the line through the minima, with closed shells kept unpolarised. Lower electronic states were searched for at both minima's structures, and not at the other points. The points take a looser SCF tolerance than the default, which moved a test's energy by under 0.2 meV. Where the carrier leaves its orbital on the defect, the difference of the two curves is extended as a straight line. Levels have Kumagai and Oba's correction (Phys. Rev. B 89, 195205), and count from that method's own band edges. The ions beyond the cell are added, as a second vibration that a point charge displaces, to the relaxation energies, Huang–Rhys factors, light, barriers and cross-sections. Cross-sections follow Alkauskas, Yan and Van de Walle (Phys. Rev. B 90, 075202), on each method's anharmonic curves. All take HSE06's electron–phonon coupling with the bands within 26 meV of the edge, uncorrected for the cell's charge, and a point charge's Sommerfeld factor at HSE06's harmonic mean mass. That analysis is by our own code. There is no spin–orbit coupling, dispersion term, vibrational entropy or narrowing of the gap by vibrations.", "lab_check": {"result": "This kind missed most of the marks that were set before it was compared with measurements. Only its levels passed. The figures are HSE06's, mostly for Si, Ge and GaN, and no gate oxide or silicon nitride was checked.", "levels": "Passed in HSE06 and DD-r²SCAN, and missed in the other two. 55 of 57 were found, and missed by 0.13 eV on average (10% of the gap), and by up to 0.67. DD-r²SCAN's missed by 0.13, HISS's by 0.18 and r²SCAN's by 0.28. Differences within a host missed by 0.14 eV, which is 90% of their mean size, though those over 0.2 eV had the right sign in 93% of pairs. The only three in oxides (Ga₂O₃ and ZnO) were all about 0.4 eV too shallow (34 to 71% of their depth). HSE06's gaps of GaN and AlN are 8% too narrow, and the other hybrids' 5 to 16% too wide. Oxides' gaps may be further off.", "relaxation_energies": "Missed. 20 were too large by 0.17 eV on average (53% of the measured mean), as an offset and not a factor, and the other hybrids' were larger still. In GaN about 0.07 eV of that comes from how the measured ones are defined. Changes within a host were good to 28%, and those over 0.1 eV had the right sign in 96% of pairs. Ten phonon energies were 37% too low, largely as they leave out the ions beyond the cell.", "light": "Missed. All 16 energies were too low, by 0.45 eV on average (17%; DD-r²SCAN's missed by 12% and HISS's by 11%) and by up to 1.3 in ZnO, though changes over 0.2 eV within a host all had the right sign. Ten widths in GaN were within 11% on average, but their order was unreliable.", "cross_sections": "Missed badly. 30 of 44 got a value. The 16 that release under three times their relaxation energy were off by a median factor of 10, and by up to 10⁵. The other 14 were off by a median factor of about 6,000, and by up to 10¹⁰ or more, nearly all too low, as were all 7 at attractive centres.", "barriers": "Missed. The cross-sections' own had a value for only 11, which missed by 0.02 eV on average, or as much as their size. Of the 16 classical barriers on the curves, 8 were under 0.1 eV, and the rest were 0.12 to 2.3 eV. So a high barrier or a small cross-section here doesn't show that the real capture is slow."}, "known_error": "A random sample, of 69 levels of 25 defects, was repeated in HSE06 in a cell about twice as large, at one k-point. In gaps over 2 eV the levels moved by 0.3% of the gap on average, the relaxation energies by 1.5% of their mean and the barriers by 5% of theirs. In narrower gaps those were 1.3%, 7% and 27%, the last mostly in a few cases. Cross-sections typically moved under twofold, but at worst by over 10⁵ (in Ge). By the later, fuller set of those repeats, about one in nine distances between the minima, and one in seven Huang–Rhys factors, moved by 10% or more. Searching 26 crossings in all coordinates changed their barriers by about 20% of their mean, and lowered 5 by over 0.1 eV. In a small cell, VASP's HSE06 repeated 172 sums of the two relaxation energies to 0.3% of their mean in the wider gaps, and to 0.5% in the narrower. In one more it ended in another electronic state, and was 55% higher. A barrier that rests on an extended curve is rough. Searching 61 defects again, with three times the random moves, found a lower state at 7 of their 183 stable charges (4%).", "definitions": "Q is the mass-weighted distance along the straight line from the higher charge's minimum (x = 0) to the lower's (x = 1). A charge's relaxation energy is its energy at the other's structure above its own minimum. Its phonon energy is from the cell's curvature along Q about that minimum, and its Huang–Rhys factor counts the phonons in its relaxation. A barrier on the curves is the least classical energy at which the two states meet, with the carrier at its band's edge. Tunnelling or a crossing off the line can make a real activation energy far lower, and a repulsive centre's field adds to it. Marcus's is (released − λ)²/4λ, for the mean relaxation energy λ, where the two are within twofold. A capture is inverted if it releases more than the final charge's relaxation energy. Light's energies are vertical ones, between the level and that band's edge. They're given where they lie in the gap and both charges keep the carrier on the defect, and don't show that it glows. A width is at half height, for a Gaussian. It takes one vibration along the line for all those in the cell, and so is narrower than they would give wherever soft and stiff ones both take part. A cross-section is for direct capture by many phonons alone, into one final structure, and is the coefficient over √(3kT/m), with the density-of-states mass. It leaves out capture through excited or hydrogen-like states, other vibrations, Auger capture and light, so a real one can be far larger. The carrier is taken to be in its band, though many oxides trap holes by themselves. A host's atom between the sites, with an empty site beside it, has sometimes just swung aside by about 1 Å, with its bonds whole. A small v is a vacancy.", "notes_with_values_in_HSE06_unless_they_name_another_method": ["Some of these results are doubtful; see the notes after them."], "band_gap_eV": {"HSE06": 5.77, "DD-r²SCAN": 6.95, "HISS": 6.62, "r²SCAN": 4.99}, "level_above_valence_band_eV": {"HSE06": 3.1, "DD-r²SCAN": 3.62, "HISS": 3.65, "r²SCAN": 2.44}, "distance_between_the_minima_u½Å": {"HSE06": 1.87, "DD-r²SCAN": 1.88, "HISS": 1.91, "r²SCAN": 1.82}, "longest_move_of_an_atom_Å": {"HSE06": 0.17, "DD-r²SCAN": 0.18, "HISS": 0.18, "r²SCAN": 0.17}, "part_of_each_relaxation_energy_from_ions_beyond_the_cell_eV": 0.21, "states": [{"charge": 2, "net_spin_μB": 0, "structure_in_HSE06": "One O lies on a 3-fold site of N, with 3 Si at 1.78 to 1.83 Å. A 3-fold site of N is empty, 2.86 Å from the O. Of the host's other atoms, these have drawn together: Si–Si from 3.00 to 2.51 Å and N–Si from 3.11 to 1.93 Å.", "relaxation_energy_eV": {"HSE06": 0.92, "DD-r²SCAN": 0.97, "HISS": 1.0, "r²SCAN": 0.89}, "phonon_energy_meV": {"HSE06": 43, "DD-r²SCAN": 44, "HISS": 44, "r²SCAN": 43}, "Huang_Rhys_factor": {"HSE06": 18.0, "DD-r²SCAN": 19.0, "HISS": 20.0, "r²SCAN": 18.0}}, {"charge": 1, "net_spin_μB": 1, "structure_in_HSE06": "One O lies on a 3-fold site of N, with 3 Si at 1.73 to 2.01 Å. A 3-fold site of N is empty, 2.91 Å from the O. Of the host's other atoms, these have drawn together: N–Si from 3.11 to 1.99 Å.", "relaxation_energy_eV": {"HSE06": 0.91, "DD-r²SCAN": 0.96, "HISS": 0.99, "r²SCAN": 0.87}, "phonon_energy_meV": {"HSE06": 41, "DD-r²SCAN": 42, "HISS": 42, "r²SCAN": 41}, "Huang_Rhys_factor": {"HSE06": 19.0, "DD-r²SCAN": 19.0, "HISS": 20.0, "r²SCAN": 18.0}}], "electron_capture": {"reaction": "O_N–v_N(+2) + e⁻ → O_N–v_N(+1)", "centre": "attractive", "energy_released_eV": {"HSE06": 2.67, "DD-r²SCAN": 3.34, "HISS": 2.97, "r²SCAN": 2.54}, "barrier_rests_on_an_extended_curve_in": "HSE06, DD-r²SCAN, HISS and r²SCAN", "Marcus's_barrier_eV": {"HSE06": 0.84, "DD-r²SCAN": 1.45, "HISS": 0.98, "r²SCAN": 0.79}, "emitted_light_eV": {"HSE06": 1.76, "DD-r²SCAN": 2.37, "HISS": 1.98, "r²SCAN": 1.67}, "its_width_at_0_K_eV": {"HSE06": 0.55, "DD-r²SCAN": 0.56, "HISS": 0.57, "r²SCAN": 0.54}, "absorbed_light_that_frees_the_carrier_eV": {"HSE06": 3.59, "DD-r²SCAN": 4.31, "HISS": 3.97, "r²SCAN": 3.43}, "doubts_on_the_cross_section": "An attractive centre often captures much faster through its hydrogen-like states.", "direct_multiphonon_cross_section_at_300_K_cm²": {"HSE06": 4e-21, "DD-r²SCAN": "under 1e-24", "HISS": 3.6e-22, "r²SCAN": 9.8e-21}, "in_HSE06": {"coupling_eV_per_u½Å": 0.0085, "coupling_taken_at": "O_N–v_N(+1)", "Sommerfeld_factor_at_300_K": 29.0, "coefficient_at_300_K_cm³_per_s": 5.6e-14, "cross_section_cm²": {"150 K": 2.7e-21, "450 K": 1.1e-20}, "its_activation_energy_near_300_K_eV": 0.04}}, "hole_capture": {"reaction": "O_N–v_N(+1) + h⁺ → O_N–v_N(+2)", "centre": "repulsive", "energy_released_eV": {"HSE06": 3.1, "DD-r²SCAN": 3.62, "HISS": 3.65, "r²SCAN": 2.44}, "Marcus's_barrier_eV": {"HSE06": 1.3, "DD-r²SCAN": 1.82, "HISS": 1.78, "r²SCAN": 0.7}, "emitted_light_eV": {"HSE06": 2.18, "DD-r²SCAN": 2.65, "HISS": 2.65, "r²SCAN": 1.56}, "its_width_at_0_K_eV": {"HSE06": 0.55, "DD-r²SCAN": 0.57, "HISS": 0.57, "r²SCAN": 0.55}, "absorbed_light_that_frees_the_carrier_eV": {"HSE06": 4.01, "DD-r²SCAN": 4.58, "HISS": 4.64, "r²SCAN": 3.32}, "doubts_on_the_cross_section": "In HSE06 the capture releases over three times its relaxation energy, where one vibration gives far too little, and other routes usually take over.", "direct_multiphonon_cross_section_at_300_K_cm²": {"HSE06": "under 1e-24", "DD-r²SCAN": "under 1e-24", "HISS": "under 1e-24", "r²SCAN": 1.2e-24}, "in_HSE06": {"coupling_eV_per_u½Å": 0.012, "coupling_taken_at": "O_N–v_N(+2)", "Sommerfeld_factor_at_300_K": 0.00019}}, "agreement_between_methods": {"the_level_lies": {"in the gap's upper half": "HSE06, DD-r²SCAN and HISS", "in the gap's lower half": "r²SCAN"}, "the_lower_barrier_on_the_curves_is": {"the electron's": "HSE06, DD-r²SCAN and HISS", "the hole's": "r²SCAN"}, "the_electron's_capture_is": {"inverted": "HSE06, DD-r²SCAN, HISS and r²SCAN"}, "the_hole's_capture_is": {"inverted": "HSE06, DD-r²SCAN, HISS and r²SCAN"}, "range_of_λ_among_the_hybrids_as_percent_of_its_mean": 8}, "atoms_in_HSE06": {"orbital_that_takes_the_carrier": "By Löwdin's projections at x = 0.5 and one k-point, which can make like atoms differ, it has 40% on Si2 (mostly p) and 31% on Si1 (mostly s), and 3% on the half of the atoms that is furthest from the defect.", "bonds_and_near_distances_that_change_most_Å_from_+2_to_+1": ["Si1–Si5 3.771 → 3.566", "Si1–O1 1.832 → 2.005", "Si2–Si5 3.863 → 3.699", "Si2–Si1 2.629 → 2.740", "N3–Si5 1.928 → 1.993", "Si7–N2 1.771 → 1.714", "N1–Si6 1.772 → 1.717", "Si4–O1 1.781 → 1.729", "Si3–O1 1.779 → 1.728"], "shortest_distances_between_a_vacancy's_neighbours_Å": ["Si–Si 2.63 → 2.74 (2.91 in the perfect crystal)", "Si–Si 3.77 → 3.57 (3.05 in the perfect crystal)", "Si–Si 3.86 → 3.70 (3.05 in the perfect crystal)"], "columns": "atom | place at x = 0, in Å from the defect's middle | move to x = 1, in Å | moments at x = 0 and 1, in μB | Bader charges likewise", "nearest_atoms": ["O1 | -0.71 1.01 -0.72 | -0.04 0.02 -0.04 | 0.00 0.01 | -1.72 -1.71", "Si1 | 0.75 -0.09 -0.56 | 0.04 -0.16 -0.05 | 0.00 0.25 | 2.21 1.91", "Si2 | 0.69 -0.02 2.06 | 0.01 -0.12 0.06 | 0.00 0.35 | 2.56 2.18", "Si3 | -2.34 0.29 -0.73 | 0.02 0.02 0.00 | 0.00 0.01 | 3.20 3.21", "Si4 | -0.48 2.77 -0.73 | -0.01 -0.04 -0.01 | 0.00 0.00 | 3.20 3.21", "Si5 | 0.93 -3.63 0.72 | 0.00 0.08 0.00 | 0.00 0.02 | 3.16 3.15", "N1 | 0.71 -0.99 -2.07 | 0.03 -0.02 -0.15 | 0.00 0.06 | -2.36 -2.39", "N2 | 0.72 -1.00 3.52 | 0.01 -0.01 0.15 | 0.00 0.06 | -2.37 -2.40", "Si6 | 0.69 -0.06 -3.58 | 0.01 0.01 -0.07 | 0.00 0.02 | 3.18 3.19", "Si7 | 0.69 -0.06 5.02 | 0.01 0.01 0.07 | 0.00 0.02 | 3.18 3.19", "N3 | 0.75 -5.55 0.72 | 0.00 0.01 0.00 | 0.00 0.00 | -2.40 -2.40"]}, "curves_in_HSE06": {"columns": "x | Q in u½Å | the cell's energy in eV above its own minimum, of O_N–v_N(+2) | of O_N–v_N(+1). Brackets mark a point that the curve leaves out, as one charge's electrons are changing their state there or before it, and a dash one that wasn't obtained.", "points": ["-1.74 | -3.26 | 2.620 | –", "-1.30 | -2.44 | 1.415 | –", "-0.87 | -1.63 | 0.612 | (2.286)", "-0.43 | -0.81 | 0.147 | 1.420", "0.00 | 0.00 | 0.000 | 0.701", "0.25 | 0.47 | 0.047 | 0.397", "0.50 | 0.93 | 0.184 | 0.177", "0.75 | 1.40 | 0.409 | 0.044", "1.00 | 1.87 | 0.717 | 0.000", "1.44 | 2.70 | 1.463 | 0.141", "1.92 | 3.58 | 2.521 | 0.600", "2.40 | 4.48 | 3.872 | 1.399", "2.91 | 5.44 | 5.573 | 2.598"]}, "host_crystal": {"primitive_cell_Å": ["0.0000 0.0000 -2.9061", "3.8027 -6.5865 0.0000", "-7.6055 0.0000 0.0000"], "supercell_matrix": [[0, 2, 1], [0, 1, -1], [-4, -1, 0]], "nearest_image_Å": 13.2, "means_over_directions_in_r²SCAN": {"optical_permittivity": 4.02, "static_permittivity": 7.75, "mean_longitudinal_optical_phonon_meV": 130}, "masses_of_one_band_and_valley_in_HSE06": {"electron": {"density_of_states": 0.71, "harmonic_mean": 0.47}, "hole": {"density_of_states": 1.0, "harmonic_mean": 0.96}}}, "notes_on_the_results": {"notes_with_values_in_HSE06_unless_they_name_another_method": ["This O_N–v_N(+1) lies 0.79 eV above the lowest that was found at that charge, and so is metastable. The level between the two charges' lowest states is at 2.31 eV from the valence band's edge.", "O_N–v_N(+1) is never the lowest charge (a negative U), by at least 0.30 eV: +2 and 0 are equal at 2.00 eV from the valence band's edge.", "In the search for starts this pair at +2 lay above its separated parts at every Fermi level, so there it isn't bound, and would last only while they can't move."]}, "run_times": ["HSE06 relaxation and search for lower electronic states in our DFT code, 4 runs (167 atoms): 16 to 30 s each on one H100.", "HSE06 in our DFT code: both charges' relaxations, the points of both curves, and the searches for lower electronic states (167 atoms): 121 s on one H100.", "HSE06 relaxation of the perfect supercell, and band edges in the primitive cell, in our DFT code (168 atoms): 12 s on one H200.", "HSE06 electron–phonon couplings with the band edges in our DFT code (167 atoms): 103 s on one H100.", "DD-r²SCAN in our DFT code: both charges' relaxations, the points of both curves, and the searches for lower electronic states (167 atoms): 186 s on one H100.", "DD-r²SCAN relaxation of the perfect supercell, and band edges in the primitive cell, in our DFT code (168 atoms): 16 s on one H200.", "HISS in our DFT code: both charges' relaxations, the points of both curves, and the searches for lower electronic states (167 atoms): 161 s on one H100.", "HISS relaxation of the perfect supercell, and band edges in the primitive cell, in our DFT code (168 atoms): 27 s on one H200.", "r²SCAN in our DFT code: both charges' relaxations, the points of both curves, and the searches for lower electronic states (167 atoms): 537 s on 32 vCPUs (AMD EPYC 9755).", "r²SCAN relaxation of the perfect supercell, and band edges in the primitive cell, in our DFT code (168 atoms): 9 s on 32 vCPUs (AMD EPYC)."]}